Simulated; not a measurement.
{"step": "Al(CH3CH(CH2)CH3)(CH3O)* → Al(CH3O)* + CH3CH(CH2)CH3*", "abbreviations": {"CH3CH(CH2)CH3": "isobutyl, C4H9"}, "face": "D0₂₃-ZrAl₃(110)", "about": "Part of a network of reactions for the thermal atomic layer deposition of ZrAl3 on itself. The slab was cut from the crystal at rev-vdW-DF2's lattice (a = 4.007, c = 17.296 Å), and is 8.6 Å thick, with its lowest 57% of atoms held and Al outermost. In rev-vdW-DF2 it had the lowest surface energy of 26 endings of 5 low-index faces that aren't polar, each in its smallest cell, at chemical potentials midway between those of the film's equilibria with its two neighbouring solids. In rev-vdW-DF2's tests of this slab with Cl, CO and an adatom, a finer k-mesh than the energies' moved an energy of adsorption by up to 0.03 eV (1.9%), a wider cell (where the site was the same) by 0.01 eV (0.7%), and more held layers by 0.05 eV (3.6%), where the percentages are of those energies' mean size. The film is taken to be this form of the crystal, though it may grow in another, or be amorphous.", "method": "Plane-wave PAW DFT in our DFT code. rev-vdW-DF2 made the structures and vibrations, from starts that learned potentials proposed, and r²SCAN+rVV10, optB88-vdW and RPBE are single points on those structures. optB88-vdW is close kin to rev-vdW-DF2, so their agreement shows little, and RPBE has no dispersion, so it binds large fragments too weakly. A star marks what is adsorbed. Each fragment is alone in its cell on a clean face, where a film that grows is crowded and rough. Energies are electronic, with no zero-point energy unless they say so. The slab is Al66Zr18, with its lowest 48 atoms held, in a cell of 1.47 nm² by 27.5 Å, with a dipole correction. Its k-mesh is 2×2 shifted for structures and 3×3 shifted for energies, which are extrapolated from a Gaussian smearing of 0.2 eV. Each energy had a search for lower electronic states. rev-vdW-DF2's also tested for a magnet, and the other methods have spin only where it found one. Wavenumbers are with the slab held still, so by the reduced mass the stretch of a bond to one of its atoms is too low, by up to about half where that atom is much the lighter. Reactants and products are each at their lowest found, and apart, from runs that aren't among those timed here. Atoms count as bonded within 1.22 times the sum of their covalent radii plus 0.1 Å, and hollows of different stacking aren't told apart.", "search": "The learned potential PET-MAD began 18 scans and 40 guesses with the bonds half made, and refined the lowest, which it also tried at 24 other places. Another learned potential climbed from 32 copies of the lowest tops. DFT tried 5 of the lowest paths, and a lower one may exist. Moves between sites and conformers are taken to be faster than the step. One calculator jumped between all these structures, which is the likely cause of any warning on its trajectory's energy.", "known_errors": ["Against 15 barriers of small molecules on Ru, Rh, Ir and NiAl, derived from measurements (three are those of functionals that match molecular beams, one of them RPBE), the mean absolute error was 0.41 eV (46% of the mean size) in rev-vdW-DF2, 0.50 (55%) in r²SCAN+rVV10, 0.35 (39%) in optB88-vdW and 0.16 (18%) in RPBE. On average rev-vdW-DF2 put the 7 from the gas 0.56 eV (77%) too low, the 5 splittings on the surface 0.29 eV (31%) too low and the 3 recombinations 0.28 eV (22%) too high. In rev-vdW-DF2, 29 differences between them of over 0.2 eV (0.87 on average) were 58% off, and 86% had the right sign. So rev-vdW-DF2 missed our pass mark (0.2 eV and 25%, with differences under 50% off and 85% right in sign). RPBE met it. Trends between faces are barely tested. No measured case had a halogen, a precursor or a large ligand, or was on Mo or a silicide.", "In all 26 whole reactions that were checked against tabulated enthalpies (of metal halides, carbonyls and RuO₄), all four methods put the way from the gaseous precursor to the film too far uphill, by a mean 1.6 to 1.9 eV a molecule (47% to 57% of the mean size). Their spread doesn't show this error, and how it's shared among the steps is unknown.", "A random 162 steps were searched again on PET-MAD alone, about three times as hard and from another seed. In rev-vdW-DF2 its top was over 0.1 eV lower (about 14% of a typical barrier) in 24, and that much higher in 11. Only 10 of the lower ones were converged saddles that lead to the products, and those were at most 0.5 eV lower.", "As a test of the program alone, VASP made r²SCAN+rVV10 single points on the same structures for 1099 steps of smaller fragments without spin. Its barriers differed from our DFT code's by a mean 0.004 eV (0.6% of their mean size), and by at most 0.03."], "outcome": "The top is a saddle that was converged on DFT's forces, with a negative curvature along its mode. DFT relaxations from its two sides gave the structures before and after it. Those could stop at 0.05 eV/Å, so either may be a shelf and no true minimum.", "top_above_the_reactants_eV": {"rev-vdW-DF2": 0.92, "r²SCAN+rVV10": 0.93, "optB88-vdW": 0.95, "RPBE": 0.85, "range": "0.10 eV, 11% of their mean size (0.03 eV without RPBE)"}, "reaction_energy_eV": {"rev-vdW-DF2": 0.73, "r²SCAN+rVV10": 0.77, "optB88-vdW": 0.76, "RPBE": 0.72, "range": "0.05 eV, 7% of their mean size (0.04 eV without RPBE)", "signs": "agree"}, "rates": {"about": "By transition-state theory, at kT/h over the highest in free energy of the top and the two sides, with no tunnelling, diffusion or count of equivalent paths. Where two fragments meet, a constant is per site, and is to be multiplied by both coverages. The adsorbate's atoms vibrate harmonically on a rigid slab, with imaginary modes and those under 50 cm⁻¹ raised to that, which understates the entropy of what is loosely bound.", "°C": [200, 300, 400], "forward": {"rev-vdW-DF2_zero_point_change_to_the_top_eV": -0.04, "rev-vdW-DF2_prefactor_over_the_top_at_300_°C_per_s": "6.4e+12", "log10_rate_constant_per_s": {"rev-vdW-DF2": [3.4, 5.1, 6.3], "r²SCAN+rVV10": [3.3, 5.0, 6.2], "optB88-vdW": [3.0, 4.8, 6.0], "RPBE": [4.1, 5.6, 6.7], "range": [1.1, 0.8, 0.7], "range_without_RPBE": [0.4, 0.3, 0.3]}}, "backward": {"rev-vdW-DF2_zero_point_change_to_the_top_eV": 0.0, "rev-vdW-DF2_prefactor_over_the_top_at_300_°C_per_s": "7.6e+12", "log10_rate_constant_per_s": {"rev-vdW-DF2": [11.0, 11.3, 11.6], "r²SCAN+rVV10": [11.2, 11.5, 11.7], "optB88-vdW": [10.8, 11.2, 11.5], "RPBE": [11.5, 11.8, 11.9], "range": [0.7, 0.6, 0.4], "range_without_RPBE": [0.4, 0.3, 0.2]}}}, "in_rev-vdW-DF2": {"apart": {"Al(CH3CH(CH2)CH3)(CH3O)*": "Al to 4 Al and 1 Zr; O to 1 Al", "Al(CH3O)*": "Al to 4 Al and 1 Zr; O to 1 Al", "CH3CH(CH2)CH3*": "C to 1 Al"}, "along_the_path": {"before": {"eV_against_the_top_on_the_structures_mesh": 0.0, "parting_Al1–C2_Å": 2.37, "bonded": "Al to 3 Al and 1 Zr; C to 1 Al"}, "top": {"eV_against_the_top_on_the_structures_mesh": 0.0, "parting_Al1–C2_Å": 2.54, "bonded": "Al to 3 Al and 1 Zr; C to 1 Al"}, "after": {"eV_against_the_top_on_the_structures_mesh": -0.06, "parting_Al1–C2_Å": 3.3, "bonded": "Al to 4 Al and 1 Zr; C to 1 Al"}}, "at_the_top": {"bonds_to_the_slab_Å": {"Al1–Zr(s)": [2.7], "Al1–Al(s)": [2.7, 2.98, 2.99], "C2–Al(s)": [2.1]}, "own_bonds_Å": {"Al1–C2": 2.54, "C2–C5": 1.54, "C5–C7": 1.53, "C5–C11": 1.53, "Al1–O19": 1.72, "C15–O19": 1.41}, "bader_charge_e": -0.76, "bader_charges_e": {"Al1": 0.87, "C2": -0.76, "C5": 0.08, "C7": 0.01, "C11": 0.02, "C15": 0.53, "O19": -1.36}, "work_function_eV": {"clean": 4.21, "with_it": 4.07}, "d_band_centre_of_the_bonded_atoms_when_clean_eV": 1.24, "largest_move_of_a_slab_atom_Å": 0.24, "wavenumbers_cm-1": "40i 25 34 60 69 83 85 101 123 146 164 211 232 236 240 285 374 407 520 561 686 801 897 928 940 965 1043 1087 1138 1139 1155 1158 1168 1280 1299 1342 1362 1392 1429 1431 1433 1436 1444 1447 1457 2800 2848 2850 2879 2914 2924 2929 2969 2976 2988 2995 3020", "structure_Å": "Al1 0.00 0.00 1.22; C2 -0.40 2.27 2.28; H3 -0.07 3.32 2.42; H4 0.49 1.72 2.66; C5 -1.62 2.00 3.19; H6 -2.13 1.08 2.84; C7 -2.63 3.14 3.10; H8 -2.18 4.09 3.46; H9 -3.52 2.94 3.72; H10 -2.97 3.30 2.06; C11 -1.19 1.77 4.64; H12 -0.49 0.92 4.71; H13 -0.68 2.67 5.04; H14 -2.06 1.57 5.28; C15 0.33 -2.00 3.22; H16 0.99 -2.59 2.55; H17 -0.66 -2.50 3.26; H18 0.77 -2.01 4.23; O19 0.21 -0.66 2.79; Zr(s) -0.17 -0.13 -1.47; Al(s) -0.74 2.39 0.21; Al(s) -2.70 0.32 0.00; Al(s) 2.48 -0.68 -0.31"}}, "run_times": ["a search for a fragment's poses with the learned potential PET-MAD (103 atoms): 1,058 s on 16 vCPUs (Intel Xeon).", "a search for a step's saddles with the learned potential PET-MAD (103 atoms): 989 s on 16 vCPUs (AMD EPYC).", "rev-vdW-DF2 search for a saddle and its ends in our DFT code, with the learned potential PET-MAD choosing the steps, 2 runs (103 atoms): 586 to 1,632 s each on 16 vCPUs (Intel Xeon).", "rev-vdW-DF2 relaxation of a slab in our DFT code (84 atoms): 34 s on 16 vCPUs (Intel Xeon).", "rev-vdW-DF2 single point on a slab in our DFT code, with a search for lower electronic states, 3 runs (84 to 103 atoms): 20 to 343 s each on 16 vCPUs (AMD EPYC).", "r²SCAN+rVV10 single point on a slab in our DFT code, with a search for lower electronic states, 2 runs (84 to 103 atoms): 112 to 532 s each on 16 vCPUs (AMD EPYC, Intel Xeon).", "optB88-vdW single point on a slab in our DFT code, with a search for lower electronic states, 2 runs (84 to 103 atoms): 71 to 73 s each on 16 vCPUs (AMD EPYC, Intel Xeon).", "RPBE single point on a slab in our DFT code, with a search for lower electronic states, 2 runs (84 to 103 atoms): 30 to 32 s each on 16 vCPUs (AMD EPYC).", "searches for saddles and their ends with a learned potential, and not DFT (103 atoms): 29 s on one shared H100.", "rev-vdW-DF2 force constants of an adsorbate by finite differences in our DFT code, 4 runs (103 atoms): 305 to 1,141 s each on 16 vCPUs (AMD EPYC, Intel Xeon)."]}